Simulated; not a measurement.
{"formula": "Ti2Si2O7", "space_group": "C2/m", "property": "electric field gradients and quadrupole couplings", "method": {"name": "r²SCAN+U (U = 1.4 eV on Ti)", "program": "dft", "known_error": "In our tests on 74 crystals, none a known magnet or with a U, 83 quadrupole couplings lay typically 10% from the measured ones, but small ones can be far off, and in four salts with nearly degenerate d orbitals Fe's Mössbauer splittings were mostly 1.6 to 3 times too large."}, "notes": ["The gradients are for atoms at rest. Vzz is the tensor's principal value of largest size. A coupling is the size of eQVzz/h, for the isotope's tabulated quadrupole moment Q (Stone, IAEA, INDC(NDS)-0833, 2021). A site's number counts its element's sites in the structure's order.", "The gradients are those of the magnetic state, whose order, uneven filling of the orbitals or slight distortion can give a site a gradient or an asymmetry that the structure's symmetry forbids. Where it makes a site's atoms differ, the largest is given. An NQR line leaves out the hyperfine field of that order, which would split it.", "The remaining notes are on the crystal's structure and ground state.", "r²SCAN+U can choose the wrong magnetic order, or give one to a crystal that really has none.", "A U can give moments to a compound with one d electron that really has none, as it does the metal SrVO₃, and VO₂, whose ions really pair."], "caution": "Some of these results are doubtful; see the notes after them.", "values": {"sites": {"Ti": {"Vzz_1e21_V_per_m2": 6.64, "asymmetry": 0.55, "Vzz_axis": "at 88° to its shortest bond (to O)", "isotope": "49Ti", "quadrupole_coupling_size_MHz": 39.7, "highest_NQR_line_MHz": 8.23}, "Si": {"Vzz_1e21_V_per_m2": 1.96, "asymmetry": 0.63}, "O1": {"Vzz_1e21_V_per_m2": 9.04, "asymmetry": 0.14, "isotope": "17O", "quadrupole_coupling_size_MHz": 5.6, "highest_NQR_line_MHz": 1.67}, "O2": {"Vzz_1e21_V_per_m2": -5.37, "asymmetry": 0.95, "isotope": "17O", "quadrupole_coupling_size_MHz": 3.33, "highest_NQR_line_MHz": 0.886}, "O3": {"Vzz_1e21_V_per_m2": 4.81, "asymmetry": 0.86, "isotope": "17O", "quadrupole_coupling_size_MHz": 2.98, "highest_NQR_line_MHz": 0.805}}}, "structure": {"cell": {"a": 6.401, "b": 8.435, "c": 4.606, "beta": 101.97}, "sites": [["Ti", "4g", 0, 0.3106, 0], ["Si", "4i", 0.2282, 0, 0.4067], ["O", "2c", 0, 0, 0.5], ["O", "4i", 0.3957, 0, 0.7249], ["O", "8j", 0.2397, 0.1589, 0.2075]], "relaxed_in": "r²SCAN+U (U = 1.4 eV on Ti)", "starting_structure": "a calculated one from the Open Quantum Materials Database"}, "ground_state": {"method": "r²SCAN+U", "program": "dft", "energy_above_hull_meV_per_atom": 3, "magnetic_order": "antiferromagnetic"}, "notes_on_the_results": {"notes": ["Where the asymmetry is near 1, Vzz's sign and axis say little.", "The remaining notes are on the crystal's structure and ground state.", "The electrons with a U may settle in several states, and this is the lowest that a search found in this cell."]}, "run_times": {"this_property": ["r²SCAN+U single point with electric field gradients (11 atoms, 324 k-points, spin-polarised): 21 s on 16 vCPUs (AMD EPYC)."]}}